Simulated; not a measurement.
{"formula": "LaRhO3", "space_group": "Cmcm", "property": "elastic stiffness", "method": {"name": "r²SCAN, from the stresses under strains of about 1% with the atoms relaxed, at 0 K", "program": "dft", "known_error": "In our tests of r²SCAN on semiconductors and insulators without moments, the bulk modulus was typically 6% from the measured one (167 crystals), and the shear modulus 4%, mostly too high (57)."}, "notes": ["The constants are the independent ones, in Voigt's notation, with x along a and y in the plane of a and b.", "The first three moduli are a polycrystal's, as Hill's means of Reuss's and Voigt's bounds, and they give the sound speeds and the Debye temperature. The hydrostatic bulk modulus is a single crystal's, in the limit of zero pressure. The minimum conductivity is Cahill's estimate of what vibrations alone would carry in the same solid fully disordered, at high temperature, and isn't the crystal's.", "An elastically stable crystal can still have unstable vibrations."], "caution": "The crystal's structure or ground state is in some doubt; see the notes after the results.", "structure": {"cell": {"a": 3.313, "b": 9.733, "c": 7.65}, "sites": [["La", "4c", 0, 0.2475, 0.25], ["Rh", "4a", 0, 0, 0], ["O", "4c", 0, 0.9242, 0.25], ["O", "8f", 0, 0.3716, 0.5467]], "relaxed_in": "r²SCAN", "starting_structure": "a calculated one from the Alexandria database"}, "values": {"bulk_modulus_GPa": 194, "shear_modulus_GPa": 81.1, "young_modulus_GPa": 214, "poisson_ratio": 0.32, "elastically_stable": true, "elastic_constants_GPa": {"C11": 387, "C12": 110, "C13": 107, "C22": 244, "C23": 172, "C33": 365, "C44": 69.7, "C55": 59.1, "C66": 97.9}, "density_g_per_cm3": 7.8, "hydrostatic_bulk_modulus_GPa": 191, "bulk_modulus_bounds_GPa": [191, 197], "shear_modulus_bounds_GPa": [76.5, 85.8], "universal_anisotropy_index": 0.64, "bulk_over_shear_modulus": 2.39, "young_moduli_along_x_y_z_GPa": [334, 153, 241], "linear_compressibilities_along_x_y_z_per_TPa": [1.54, 2.68, 1.03], "longitudinal_sound_speed_km_per_s": 6.22, "transverse_sound_speed_km_per_s": 3.22, "mean_sound_speed_km_per_s": 3.61, "debye_temperature_K": 465, "minimum_lattice_thermal_conductivity_W_per_m_K": 1.3}, "measured": ["Measured on LaRhO3 (perovskite, Pnma): density 7.866 g/cm³ (from unit-cell volume)."], "ground_state": {"method": "r²SCAN", "program": "dft", "energy_above_hull_meV_per_atom": 65, "magnetic_order": "none"}, "notes_on_the_results": {"notes": ["The remaining notes are on the crystal's structure and ground state.", "The crystal lies 65 meV per atom above another structure of this formula, a measured one (COD 4511446) in space group Pnma.", "In our tests on compounds of Rh, Ir, Pd, Pt or Au with oxygen or a halogen, so narrow a gap in r²SCAN was typically 45 to 65% narrower than HSE06's, which may itself be too wide."]}, "run_times": {"this_property": ["r²SCAN relaxation in a fixed cell for the elastic constants, 7 runs (10 atoms, 432 k-points): from 10 s (1 step) to 25 s (4 steps) on 16 vCPUs, summing to 2.0 min."]}}